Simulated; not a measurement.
{"what": "Modifying a surface, as before an etch: added Br, on bare Pd(100)", "coverage": "12 Br atoms in the cell, which is 9.9 per nm², or 3/4 for each (1×1) cell of the unreconstructed face", "series": "The coverage changes, through 1, 4, 8, 12 and 16 in the cell.", "method": "Plane-wave PAW DFT in our DFT code, with a smooth cutoff centred on 570 eV, a Γ-centred 3×3 mesh, a dipole correction, and Gaussian smearing of 0.2 eV, extrapolated to zero. Slabs and gases were relaxed in r²SCAN+rVV10. RPBE and rev-vdW-DF2 are single points on the r²SCAN+rVV10 structures and lattice, and of those only rev-vdW-DF2 has dispersion. The cell keeps the untreated lattice, so a modified layer can be strained. Energies have no zero-point, thermal or spin–orbit terms, and none is a barrier. Each slab's energy had a search for lower electronic states, spin-polarised ones included. Each gas is the lowest of a few shapes, in each functional's own lowest spin, which needn't be the measured ground state.", "starting_surface": "Pd₈₀, over 121.1 Å². The slab was cut from the bulk crystal, with 5 atomic layers. The lowest 2 are held at the bulk's places.", "search": "Basin hopping with short anneals, on the learned potentials PET-MAD-XS and PET-MAD-S (1.6), which have no spin, tried 21,665 structures, with the added atoms on the surface, in its bonds and beneath it. From the lowest, 200 more were tried on another learned potential. The lowest structures at a lower coverage (repeated at other sites) and with other added elements were also tried here, first on a learned potential. The surface's own atoms could move, but none was added or lost. A structure didn't count if a molecule had come off, if two like added atoms had bonded, if one lay among the held atoms, or if it stood over 6 Å above the starting top. DFT calculated 20 of them and relaxed 13, with PET-MAD-S choosing the optimiser's steps. The lowest in this cell needn't be the real surface's form, nor one that it can reach.", "known_errors": "This kind's check against measurements passed for structures, and missed for energies and levels. In r²SCAN+rVV10, 25 bond lengths of adatoms on metals, Si and Ge were off by a mean 1.3% (0.03 Å), and the commonest site was right in all 30 layers, though for I on Ni(100) the lowest structure was a rebuilt one, and not the measured overlayer. It overbound H, O, Cl and I on metals by a mean 12% of the bond to the free atom (0.41 eV in 14 cases, against a mark of 8%), and by 28% in the four with a halogen. On those 14, rev-vdW-DF2 erred by 12% and RPBE by 5%. They take the lowest calculated coverage, which can be below the measured one. In r²SCAN+rVV10, eight changes of a work function, ionisation energy or electron affinity were off by a mean 38% (0.51 eV, against a mark of 25%), and 11 of 12 measured signs were right. The largest error was 87% (2.6 eV), for O on diamond, where the search found a rebuilt layer that the real surface needn't have. Against nine measured enthalpies of reactions among main-group gases, the bare electronic energies were off by a mean 2% (0.16 eV) in r²SCAN+rVV10, 8% in RPBE, 5% in rev-vdW-DF2 and 2% in HSE06. Against four of tungsten's fluorides, which also lack spin–orbit coupling, r²SCAN+rVV10 overbound by a mean 7% (0.9 eV). Removal energies haven't been checked against measurements, and aren't etch rates. They can jump by several eV between coverages, with how well the hole heals. Of about 1,600 whose remaining atoms another calculation also reached, a fifth were over 10% lower with the rest in its lowest known form. RPBE's removal energies can be far below the others'. In one test each on Si, TiN and HfO₂, relaxing the slabs in RPBE at its own volume raised them by 1, 5 and 19% (up to 0.65 eV), which closed under a fifth of that difference. A second search, twice as hard and from another seed, ended over 0.05 eV a cell above or below the first in 3 of 78 plain overlayers, and in 33 of 76 rebuilt layers. Those 33 differed by a median 3% of the mean reaction energy (0.04 eV), and four by over 10%. On the same structures and one k-point, VASP differed from our DFT code by a mean 0.7% in both 173 reaction energies (0.01 eV) and 100 removal energies (0.03 eV). Lower structures can still have been missed. A rebuilt layer's shift of levels depends on the structure that its search ended in, which all the methods share. In 76 such layers a second search moved it by a mean 22% (0.24 eV) in r²SCAN+rVV10, and by up to 2 eV, with a change of sign. It moved 78 plain overlayers' shifts by a mean 4%, and seven of those by 0.05 to 0.5 eV.", "doubts": ["Some of these results are doubtful; see the notes after them."], "lowest_structure_in_r²SCAN+rVV10": "Back bonds broken in the cell: 16. Added atoms that lie beneath a neighbour: 4. Atoms other than H, N, O, S and halogens that lie over 1.2 Å from the starting places that they best match: 2 Pd (up to 5.5 Å; 2 lifted by over 1.5 Å, and at most 3.7).", "reaction_energies_eV (negative is downhill)": [{"reaction": "1/2 Br₂(g) → Br(surface)", "mean_from_the_starting_surface": {"r²SCAN+rVV10": -1.56, "RPBE": -0.83, "rev-vdW-DF2": -1.33}, "methods_on_its_sign": "they agree", "mean_from_8_to_12_in_the_cell": {"r²SCAN+rVV10": -0.47, "RPBE": -0.19, "rev-vdW-DF2": -0.46}}, {"reaction": "Br(g) → Br(surface)", "mean_from_the_starting_surface": {"r²SCAN+rVV10": -2.73, "RPBE": -1.95, "rev-vdW-DF2": -2.57}, "methods_on_its_sign": "they agree"}, {"reaction": "HBr(g) → Br(surface) + 1/2 H₂(g)", "mean_from_the_starting_surface": {"r²SCAN+rVV10": -1.04, "RPBE": -0.35, "rev-vdW-DF2": -0.89}, "methods_on_its_sign": "they agree"}], "taking_off_an_atom": {"about": "The energy to take one atom of the surface into the gas, alone or with ligands from within 5 Å. PET-MAD-S ranked up to 12 unlike atoms that have enough within that reach, mostly with only their own and the nearest others, and DFT relaxed what the easiest of those left behind. That had no further search, so each value is an upper bound on its reaction's energy in this cell. A lone atom was taken from a modified site. Bonds and moves are net changes, since a like atom can drop into the hole. Only these products were tried.", "from_this_surface": [{"leaves_as": "PdBr(g)", "its_unpaired_electrons_in_r²SCAN+rVV10": 1, "energy_eV": {"r²SCAN+rVV10": 3.73, "RPBE": 2.34, "rev-vdW-DF2": 3.42}, "methods_on_the_sign": "they agree", "bonds_cut": {"Pd–Br": 3}, "its_ligands": "It had 1 of its 1 ligand already.", "atoms_tried": 11, "largest_move_of_the_rest_Å": 0.81, "doubts": ["Some of these results are doubtful; see the notes after them."], "notes_on_the_results": {"doubts": ["It's magnetic in r²SCAN+rVV10 (28.9 μB over all atoms) but hardly or not at all in RPBE, so that may be r²SCAN's known excess of magnetism.", "In r²SCAN+rVV10 the program warned of: unconfirmed state.", "In RPBE the program warned of: unconfirmed state.", "In rev-vdW-DF2 the program warned of: unconfirmed state."]}}, {"leaves_as": "PdBr₂(g)", "its_unpaired_electrons_in_r²SCAN+rVV10": 2, "energy_eV": {"r²SCAN+rVV10": 3.2, "RPBE": 1.3, "rev-vdW-DF2": 2.98}, "methods_on_the_sign": "they agree", "bonds_cut": {"Pd–Br": 3}, "net_bonds_gained_by_the_rest": {"Pd–Br": 2}, "its_ligands": "It had 2 of its 2 ligands already.", "atoms_tried": 11, "largest_move_of_the_rest_Å": 2.58, "doubts": ["Some of these results are doubtful; see the notes after them."], "notes_on_the_results": {"doubts": ["It's magnetic in r²SCAN+rVV10 (30.1 μB over all atoms) but hardly or not at all in RPBE, so that may be r²SCAN's known excess of magnetism.", "In r²SCAN+rVV10 the program warned of: unconfirmed state.", "In RPBE the program warned of: unconfirmed state.", "In rev-vdW-DF2 the program warned of: unconfirmed state."]}}], "from_the_starting_surface": [{"leaves_as": "Pd(g)", "its_unpaired_electrons_in_r²SCAN+rVV10": 0, "energy_eV": {"r²SCAN+rVV10": 5.07, "RPBE": 3.61, "rev-vdW-DF2": 4.66}, "methods_on_the_sign": "they agree", "bonds_cut": {"Pd–Pd": 8}, "atoms_tried": 1, "largest_move_of_the_rest_Å": 0.07, "doubts": ["Some of these results are doubtful; see the notes after them."], "notes_on_the_results": {"doubts": ["It's magnetic in r²SCAN+rVV10 (28.3 μB over all atoms) but hardly or not at all in RPBE, so that may be r²SCAN's known excess of magnetism.", "In r²SCAN+rVV10 the program warned of: unconfirmed state.", "In RPBE the program warned of: unconfirmed state.", "In rev-vdW-DF2 the program warned of: unconfirmed state."]}}]}, "the_modified_layer": {"about": "All in r²SCAN+rVV10, as means over each group. For the surface's own atoms, two numbers are the values before and after the modification. Bonds are judged by distance. A back bond joins two of the starting surface's atoms, other than H and terminal groups, and counts as broken once it's 25% longer or another atom has gone into it. ICOHP (more negative for a stronger covalent bond, and not a bond energy) and the bond order ICOBI come from our DFT code's own, still provisional projection, and compare only between bonds of the same elements. Bader's charges are left out where their basins are in doubt. Löwdin's depend on the projection, and show only trends.", "added_atoms": [{"atoms": "3 Br, bonded to 4 Pd", "height_over_those_Å": 1.41, "Bader_charge_e": -0.23, "Löwdin_charge_e": -0.14, "Br–Pd": {"length_Å": 2.648, "range_Å": [2.56, 2.8], "ICOHP_eV": -1.25, "ICOBI": 0.2}}, {"atoms": "2 Br, bonded to 2 Pd, with at least one of those over 0.6 Å above it", "height_over_those_Å": 0.69, "Bader_charge_e": -0.28, "Löwdin_charge_e": -0.21, "Br–Pd": {"length_Å": 2.483, "range_Å": [2.44, 2.55], "ICOHP_eV": -2.07, "ICOBI": 0.36}}, {"atoms": "2 Br, bonded to 3 Pd", "height_over_those_Å": 1.81, "Bader_charge_e": -0.27, "Löwdin_charge_e": -0.2, "Br–Pd": {"length_Å": 2.609, "range_Å": [2.5, 2.75], "ICOHP_eV": -1.42, "ICOBI": 0.22}}, {"atoms": "2 Br, bonded to 2 Pd", "height_over_those_Å": 0.74, "Bader_charge_e": -0.26, "Löwdin_charge_e": -0.2, "Br–Pd": {"length_Å": 2.473, "range_Å": [2.44, 2.49], "ICOHP_eV": -2.13, "ICOBI": 0.4}}, {"atoms": "1 Br, bonded to 4 Pd, with at least one of those over 0.6 Å above it", "height_over_those_Å": -0.08, "Bader_charge_e": -0.28, "Löwdin_charge_e": -0.2, "Br–Pd": {"length_Å": 2.775, "range_Å": [2.55, 2.99], "ICOHP_eV": -0.97, "ICOBI": 0.15}}, {"atoms": "1 Br, bonded to 3 Pd, with at least one of those over 0.6 Å above it", "height_over_those_Å": 1.18, "Bader_charge_e": -0.28, "Löwdin_charge_e": -0.21, "Br–Pd": {"length_Å": 2.582, "range_Å": [2.46, 2.69], "ICOHP_eV": -1.59, "ICOBI": 0.26}}, {"atoms": "1 Br, bonded to 1 Pd", "height_over_those_Å": 0.32, "Bader_charge_e": -0.33, "Löwdin_charge_e": -0.32, "Br–Pd": {"length_Å": 2.404, "ICOHP_eV": -2.63, "ICOBI": 0.53}}], "lowest_and_highest_added_atom_over_the_starting_top_Å": [0.76, 4.34], "mean_distance_to_the_nearest_like_added_atom_Å": {"Br": 3.46}, "the_surface's_atoms": [{"atoms": "3 Pd, bonded to 1 Br of the added atoms", "rise_Å": 0.03, "Bader_charge_e": [-0.03, 0.11], "change_of_Löwdin_charge_e": 0.13, "size_of_the_Hirshfeld_moment_μB": [0.28, 0.34], "back_bonds_an_atom": {"before": 8.0, "kept": 7.7, "broken": 0.3}, "kept_back_bonds": {"to": "Pd", "length_Å": [2.744, 2.749], "ICOHP_eV": [-0.93, -0.88], "ICOBI": [0.175, 0.159]}}, {"atoms": "11 Pd, bonded to 2 Br of the added atoms", "rise_Å": 0.03, "Bader_charge_e": [-0.03, 0.15], "change_of_Löwdin_charge_e": 0.18, "size_of_the_Hirshfeld_moment_μB": [0.28, 0.32], "back_bonds_an_atom": {"before": 8.0, "kept": 7.4, "broken": 0.6}, "kept_back_bonds": {"to": "Pd", "length_Å": [2.744, 2.787], "ICOHP_eV": [-0.93, -0.82], "ICOBI": [0.174, 0.152]}}, {"atoms": "1 lifted Pd, bonded to 4 Br of the added atoms", "rise_Å": 3.69, "Bader_charge_e": [-0.03, 0.49], "change_of_Löwdin_charge_e": 0.42, "size_of_the_Hirshfeld_moment_μB": [0.28, 0.01], "back_bonds_an_atom": {"before": 8.0, "kept": 0.0, "broken": 8.0}}, {"atoms": "1 lifted Pd, bonded to 5 Br of the added atoms", "rise_Å": 3.28, "Bader_charge_e": [-0.03, 0.49], "change_of_Löwdin_charge_e": 0.42, "size_of_the_Hirshfeld_moment_μB": [0.28, 0.01], "back_bonds_an_atom": {"before": 8.0, "kept": 0.0, "broken": 8.0}}], "broken_back_bonds_in_the_cell": 16, "the_cell's_net_and_summed_absolute_moments_μB": {"before": [28.15, 28.3], "after": [29.18, 29.2]}}, "levels_eV": {"work_function_before_and_after": {"r²SCAN+rVV10": [5.14, 5.95], "RPBE": [4.9, 5.59], "rev-vdW-DF2": [5.39, 5.87]}, "its_change": {"r²SCAN+rVV10": 0.82, "RPBE": 0.69, "rev-vdW-DF2": 0.48}}, "other_structures": {"others_that_r²SCAN+rVV10_relaxed_to_within_0.01_to_0.2_eV_a_cell": 6, "some_with_other_sites_or_bonds (which needn't be the next lowest)": [{"r²SCAN+rVV10_energy_above_this_one_eV_a_cell": 0.01, "added_atoms": "4 Br bonded to 2 Pd; 4 Br bonded to 2 Pd, with at least one of those over 0.6 Å above it; 3 Br bonded to 4 Pd; 1 Br bonded to 3 Pd. Broken bonds of the surface's own: 16. New ones: 1."}, {"r²SCAN+rVV10_energy_above_this_one_eV_a_cell": 0.91, "added_atoms": "8 Br bonded to 2 Pd; 4 Br bonded to 4 Pd. Broken bonds of the surface's own: 0."}]}, "structure": {"about": "Relaxed in r²SCAN+rVV10, in Cartesian Å, and without its 32 deepest atoms.", "cell": [[11.004, 0.0, 0.0], [0.0, 11.004, 0.0], [0.0, 0.0, 27.0]], "added": ["Br 0.34 8.52 14.10", "Br 2.09 0.33 13.87", "Br 8.34 10.43 13.76", "Br 10.23 1.90 12.28", "Br 4.72 9.75 12.20", "Br 2.81 6.83 12.07", "Br 5.97 5.21 11.60", "Br 10.64 5.35 11.56", "Br 2.85 2.73 11.46", "Br 8.20 8.30 11.41", "Br 6.82 1.36 10.72", "Br 1.10 9.84 10.52"], "others": ["Pd 10.69 10.82 13.45", "Pd 2.52 9.08 13.04", "Pd 9.49 1.34 9.90", "Pd 4.12 6.95 9.83", "Pd 4.05 9.66 9.81", "Pd 1.37 6.97 9.80", "Pd 6.84 6.85 9.80", "Pd 1.36 4.14 9.80", "Pd 1.32 1.32 9.79", "Pd 4.17 4.17 9.79", "Pd 6.84 9.80 9.78", "Pd 9.68 9.66 9.76", "Pd 4.28 1.35 9.76", "Pd 9.63 6.86 9.76", "Pd 6.93 3.83 9.74", "Pd 9.58 4.02 9.73", "Pd 5.49 5.51 7.88", "Pd 2.76 2.78 7.87", "Pd 8.23 8.23 7.87", "Pd 0.01 5.50 7.85", "Pd 11.00 11.00 7.85", "Pd 5.47 8.27 7.84", "Pd 2.74 8.28 7.84", "Pd 2.76 0.01 7.83", "Pd 2.75 5.54 7.83", "Pd 8.23 5.46 7.82", "Pd 5.52 0.01 7.82", "Pd 8.26 0.03 7.81", "Pd 11.00 2.73 7.81", "Pd 0.02 8.25 7.80", "Pd 8.27 2.72 7.80", "Pd 5.51 2.74 7.76", "Pd 6.87 6.87 5.90", "Pd 1.38 1.38 5.90", "Pd 6.88 9.62 5.90", "Pd 9.63 9.61 5.89", "Pd 1.38 4.13 5.89", "Pd 9.62 6.87 5.89", "Pd 1.38 9.64 5.89", "Pd 4.12 4.15 5.88", "Pd 1.37 6.88 5.88", "Pd 4.12 1.39 5.88", "Pd 4.13 6.88 5.88", "Pd 4.12 9.63 5.88", "Pd 6.87 4.13 5.88", "Pd 9.64 4.13 5.87", "Pd 9.64 1.36 5.87", "Pd 6.88 1.37 5.86"]}, "notes_on_the_results": {"doubts": ["It's magnetic in r²SCAN+rVV10 (29.2 μB over all atoms) but hardly or not at all in RPBE, so that may be r²SCAN's known excess of magnetism.", "In r²SCAN+rVV10 the program warned of: unconfirmed state.", "In RPBE the program warned of: unconfirmed state.", "In rev-vdW-DF2 the program warned of: unconfirmed state.", "Of the starting surface: It's magnetic in r²SCAN+rVV10 (28.3 μB over all atoms) but hardly or not at all in RPBE, so that may be r²SCAN's known excess of magnetism.", "Of the starting surface: In r²SCAN+rVV10 the program warned of: unconfirmed state.", "Of the starting surface: In RPBE the program warned of: unconfirmed state.", "Of the starting surface: In rev-vdW-DF2 the program warned of: unconfirmed state."]}, "run_times": ["r²SCAN+rVV10 relaxation of the starting surface in our DFT code, with other functionals' single points (80 atoms): 10,379 s on 16 vCPUs (Intel Xeon).", "r²SCAN+rVV10 relaxations of a gas in our DFT code, with other functionals' single points, 7 runs (1 to 3 atoms): 29 to 2,211 s each on 8 vCPUs (AMD EPYC, AMD EPYC 9755, Intel Xeon).", "relaxations with the treatment undone, on the learned potential PET-MAD-S (1.6): 38 s on 32 vCPUs (AMD EPYC 9755).", "r²SCAN+rVV10 relaxations of the surfaces that products leave behind, in our DFT code, with other functionals' single points, 2 runs (79 to 89 atoms): 2,116 to 11,517 s each on 32 vCPUs (AMD EPYC, AMD EPYC 9755).", "basin hopping on the learned potentials PET-MAD-XS and PET-MAD-S (1.6), 2 runs (92 atoms): 1,656 to 1,778 s each on 16 vCPUs (AMD EPYC, Intel Xeon).", "random changes to structures, with no calculation: 9 s on 4 vCPUs (AMD EPYC).", "relaxations with a learned potential, and not DFT, 2 runs (92 atoms): 2 to 18 s each on one shared H100.", "r²SCAN+rVV10 relaxations of a coverage's candidates in our DFT code, with other functionals' single points (92 atoms): 19,504 s on 32 vCPUs (Intel Xeon 6975P-C).", "a look for atoms to remove, on the learned potential PET-MAD-S (1.6): 131 s on 32 vCPUs (AMD EPYC 9755)."]}